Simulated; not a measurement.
{"formula": "YFeAl", "space_group": "Imma", "property": "Bader charges", "method": {"name": "r²SCAN, with Bader's analysis of the density", "program": "our DFT code", "known_error": "In our tests on over 100 crystals, our DFT code's and VASP's mean charges of an element differed by 0.01 e in the median, and by about 0.3 e at most, in perchlorates, where our DFT code's match a calculation with all the electrons."}, "notes": ["A Bader charge is not an oxidation state: in a salt it's usually smaller, and in an alloy it also counts how the atoms share the space.", "Our own script averages the atoms' charges, and gives any maximum of the density on a bond between two like atoms of a non-metal or metalloid to those atoms.", "Electrons between the atoms, as in an electride, count as an atom's unless the density has a maximum there.", "The remaining notes are on the crystal's structure and ground state.", "r²SCAN puts the magnetic metals Cr, Fe and Co too low in energy beside many of their compounds, so one that has been made can seem unstable, most of all where that element is among its competing phases.", "r²SCAN can give a metal moments that are too large, or that the real one lacks, and can choose the wrong order."], "caution": "The crystal's structure or ground state is in some doubt; see the notes after the results.", "structure": {"cell": {"a": 5.379, "b": 5.496, "c": 7.578}, "sites": [["Y", "4e", 0, 0.25, 0.6218], ["Fe", "4c", 0.25, 0.25, 0.25], ["Al", "4a", 0, 0, 0]], "relaxed_in": "r²SCAN", "starting_structure": "a calculated one from the Materials Project"}, "values": {"mean_charges_e": {"Y": 1.43, "Fe": -1.0, "Al": -0.43}, "mean_basin_volumes_Å3": {"Y": 16.3, "Fe": 20.6, "Al": 19.2}}, "ground_state": {"method": "r²SCAN", "program": "our DFT code", "energy_above_hull_meV_per_atom": 50, "magnetic_order": "antiferromagnetic", "kind_of_order_is_decided_in_this_method": false}, "notes_on_the_results": {"notes": ["The remaining notes are on the crystal's structure and ground state.", "Another structure of this formula, one from the Materials Project in space group Amm2, lies 18 meV per atom below the crystal.", "The magnetic order is undecided, since the lowest states are too close to rank with confidence.", "In its magnetic order, a distortion strains the crystal by up to 0.3%, which is averaged out in the structure that is given."]}, "run_times": {"this_property": ["Our DFT code, r²SCAN single point with Bader charges (12 atoms, 500 k-points, spin-polarised): 40 s on 16 vCPUs (AMD EPYC)."]}}